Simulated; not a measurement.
{"fragment": "cyclo[C(CH(CH3)2)CH2CH2C(CH3)CHCH]", "formula": "C10H16", "face": "Ru(0001)", "about": "Part of a network of reactions for the thermal atomic layer deposition of Ru on itself. The slab was cut from the crystal at rev-vdW-DF2's lattice (a = 2.711, c = 4.276 Å), and is 6.4 Å thick, with its lowest 50% of atoms held. In rev-vdW-DF2's tests of this slab with Cl, CO and an adatom, a finer k-mesh than the energies' moved an energy of adsorption by up to 0.01 eV (0.5%), a wider cell (where the site was the same) by 0.01 eV (0.6%), and more held layers by 0.07 eV (3.3%), where the percentages are of those energies' mean size.", "method": "Plane-wave PAW DFT. rev-vdW-DF2 made the structures and vibrations, from starts that learned potentials proposed, and r²SCAN+rVV10, optB88-vdW and RPBE are single points on those structures. optB88-vdW is close kin to rev-vdW-DF2, so their agreement shows little, and RPBE has no dispersion, so it binds large fragments too weakly. A star marks what is adsorbed. Each fragment is alone in its cell on a clean face, where a film that grows is crowded and rough. Energies are electronic, with no zero-point energy unless they say so. The slab is Ru100, with its lowest 50 atoms held, in a cell of 1.59 nm² by 25 Å, with a dipole correction. Its k-mesh is 2×2 shifted for structures and 3×3 shifted for energies, which are extrapolated from a Gaussian smearing of 0.2 eV. Each energy had a search for lower electronic states. rev-vdW-DF2's also tested for a magnet, and the other methods have spin only where it found one. Free molecules and solids were relaxed in rev-vdW-DF2 too, in cells and meshes of their own, and each method has one cutoff for them and the slab. Atoms count as bonded within 1.22 times the sum of their covalent radii plus 0.1 Å, and hollows of different stacking aren't told apart. Wavenumbers are with the slab held still, so by the reduced mass the stretch of a bond to one of its atoms is too low, by up to about half where that atom is much the lighter.", "search": "The learned potential PET-MAD relaxed 64 starts, which were made by docking it at random sites. It then tried 32 changes to the lowest. Another learned potential relaxed 96 more starts. DFT relaxed 4 of the proposed structures.", "known_errors": ["Against 9 binding energies of H, O and small molecules on Ru, Rh and Ir, derived from measurements, the mean absolute error was 0.33 eV (29% of the mean size) in rev-vdW-DF2, 0.49 (43%) in r²SCAN+rVV10, 0.33 (29%) in optB88-vdW and 0.29 (25%) in RPBE. In rev-vdW-DF2, all of them were too strong. RPBE's error is mostly that of NH₃ and two alkanes, which it binds too weakly or not at all. In rev-vdW-DF2, 7 differences between them of over 0.2 eV (0.61 on average) were 25% off, and 100% had the right sign. So rev-vdW-DF2 missed our pass mark (0.2 eV and 25%, with differences under 50% off and 85% right in sign). Trends between faces are barely tested. No measured case had a halogen, a precursor or a large ligand, or was on Mo or a compound.", "A random 75 early fragments were searched again, about three times as hard and from another seed. In rev-vdW-DF2 that found a state over 0.1 eV lower (3% of a mean formation energy) in 6 of them, by at most 0.8 eV. The larger ones among them had had about 50 to 65 starts on PET-MAD, where later ones have 112."], "first_starts_that_became_something_else_on_PET-MAD": {"cyclo[C(CH(CH3)2)CCHC(CH3)CH2CH2]* + H*": 6, "cyclo[C(CH(CH3)2)CH2CH2C(CH3)CCH]* + H*": 5, "cyclo[C(CH)(CH(CH3)2)CH2CH2C(CH3)CH]*": 2}, "adsorption_energy_eV": {"reaction": "cyclo[C(CH(CH3)2)CH2CH2C(CH3)CHCH](g) → cyclo[C(CH(CH3)2)CH2CH2C(CH3)CHCH]*", "rev-vdW-DF2": -2.48, "r²SCAN+rVV10": -2.97, "optB88-vdW": -2.33, "RPBE": 0.08, "range": "3.05 eV, 155% of their mean size (0.64 eV without RPBE)", "signs": "differ, but only by RPBE's"}, "formation_energy_eV": {"reaction": "10 CH4(g) → cyclo[C(CH(CH3)2)CH2CH2C(CH3)CHCH]* + 12 H2(g)", "rev-vdW-DF2": 6.19, "r²SCAN+rVV10": 6.85, "optB88-vdW": 6.3, "RPBE": 10.24, "range": "4.05 eV, 55% of their mean size (0.66 eV without RPBE)", "signs": "agree"}, "desorption": {"about": "Whole, by detailed balance with an ideal gas, assuming that every collision sticks with no barrier, on 15 sites a nm². It may react sooner. The adsorbate's atoms vibrate harmonically on a rigid slab, with imaginary modes and those under 50 cm⁻¹ raised to that, which understates the entropy of what is loosely bound.", "°C": [200, 300, 400], "rev-vdW-DF2_zero_point_change_on_adsorbing_eV": -0.12, "free_energy_of_adsorption_at_10_Pa_eV": {"rev-vdW-DF2": [-1.11, -0.81, -0.5], "r²SCAN+rVV10": [-1.61, -1.3, -1.0], "optB88-vdW": [-0.96, -0.65, -0.35]}, "log10_rate_constant_per_s": {"rev-vdW-DF2": [-8.0, -3.3, 0.0], "r²SCAN+rVV10": [-13.3, -7.6, -3.7], "optB88-vdW": [-6.4, -2.0, 1.1], "range": [6.9, 5.6, 4.8]}, "unbound_at_this_structure_or_too_weakly_bound_for_a_rate_in": ["RPBE"]}, "in_rev-vdW-DF2": {"bonded": "C to 1 Ru (×3); C to 2 Ru; H to 1 Ru", "bonds_to_the_slab_Å": {"C5–Ru(s)": [2.3], "C6–Ru(s)": [2.16], "C8–Ru(s)": [2.33, 2.36], "C10–Ru(s)": [2.19], "H25–Ru(s)": [1.91]}, "own_bonds_Å": {"C1–C5": 1.51, "C5–C6": 1.42, "C6–C8": 1.46, "C8–C10": 1.45, "C10–C11": 1.53, "C11–C13": 1.54, "C11–C17": 1.52, "C10–C21": 1.52, "C5–C24": 1.52, "C21–C24": 1.53, "C24–H25": 1.15}, "bader_charge_e": -0.29, "bader_charges_e": {"C1": 0.02, "C5": -0.08, "C6": -0.11, "C8": -0.2, "C10": -0.1, "C11": 0.07, "C13": 0.02, "C17": 0.01, "C21": 0.05, "C24": 0.02}, "work_function_eV": {"clean": 5.29, "with_it": 4.24}, "d_band_centre_of_the_bonded_atoms_when_clean_eV": -1.46, "largest_move_of_a_slab_atom_Å": 0.15, "wavenumbers_cm-1": "59 71 77 109 126 149 173 197 226 227 255 272 275 320 341 368 414 428 490 498 549 572 644 704 733 809 837 851 891 909 929 947 961 993 1014 1026 1038 1069 1078 1090 1125 1139 1195 1200 1229 1243 1255 1278 1317 1333 1341 1355 1358 1379 1397 1404 1409 1427 1436 1441 1445 1479 2397 2552 2582 2703 2866 2873 2915 2918 2938 2948 2953 2971 3003 3012 3013 3017", "poses_and_their_eV_above_it_on_the_structures_mesh": [["C to 1 Ru (×3); C to 2 Ru; H to 1 Ru", 0.0], ["C to 1 Ru (×3); C to 2 Ru; H to 1 Ru (×2)", 0.04], ["C to 1 Ru (×3); C to 2 Ru; H to 1 Ru", 0.08], ["C to 1 Ru (×4)", 0.09]], "structure_Å": "C1 0.00 0.00 2.94; H2 0.09 -0.08 4.04; H3 -1.01 0.36 2.70; H4 0.72 0.78 2.62; C5 0.30 -1.35 2.31; C6 -0.77 -2.27 2.18; H7 -1.78 -2.00 2.51; C8 -0.49 -3.68 1.91; H9 -1.40 -4.36 2.01; C10 0.77 -4.29 2.29; C11 0.65 -5.71 2.85; H12 0.04 -6.32 2.11; C13 -0.16 -5.77 4.15; H14 -0.29 -6.81 4.47; H15 0.36 -5.24 4.97; H16 -1.16 -5.32 4.04; C17 1.98 -6.42 3.02; H18 2.66 -6.30 2.13; H19 2.55 -6.00 3.86; H20 1.85 -7.50 3.19; C21 1.70 -3.37 3.07; H22 2.73 -3.75 3.03; H23 1.39 -3.41 4.14; C24 1.67 -1.90 2.65; H25 2.52 -1.72 1.90; H26 2.09 -1.29 3.47; Ru(s) -0.38 -1.66 0.14; Ru(s) 0.96 -4.12 0.11; Ru(s) -1.78 -4.12 0.01; Ru(s) 2.36 -1.72 0.00"}, "run_times": ["a search for a fragment's poses with the learned potential PET-MAD (126 atoms): 431 s on 16 vCPUs (AMD EPYC).", "relaxations with a learned potential, and not DFT (126 atoms): 20 s on one shared H100.", "rev-vdW-DF2 relaxation of a slab, 5 runs (100 to 126 atoms): 82 to 307 s each on 16 vCPUs (AMD EPYC).", "rev-vdW-DF2 single point on a slab, with a search for lower electronic states, 2 runs (100 atoms): 47 to 779 s each on 16 vCPUs (AMD EPYC).", "r²SCAN+rVV10 single point on a slab, with a search for lower electronic states, 2 runs (100 to 126 atoms): 266 to 352 s each on 16 vCPUs (AMD EPYC).", "optB88-vdW single point on a slab, with a search for lower electronic states, 2 runs (100 to 126 atoms): 78 to 125 s each on 16 vCPUs (AMD EPYC).", "RPBE single point on a slab, with a search for lower electronic states, 2 runs (100 to 126 atoms): 54 to 85 s each on 16 vCPUs (AMD EPYC).", "a run of the DFT code that needed more memory (126 atoms): 755 s on 16 vCPUs (AMD EPYC).", "rev-vdW-DF2 single point on a slab, with a search for lower electronic states (126 atoms): 358 s on 32 vCPUs (AMD EPYC).", "rev-vdW-DF2 force constants of an adsorbate by finite differences in the DFT code, 5 runs (126 atoms): 889 to 1,059 s each on 16 vCPUs (AMD EPYC)."]}